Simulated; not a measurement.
{"step": "Ta(N(CH3)2)3(NH2)* + H* → Ta(N(CH3)2)2(NH2)* + HN(CH3)2*", "face": "ε-TaN(10-11)", "about": "Part of a network of reactions for the thermal atomic layer deposition of TaN on itself. The slab was cut from the crystal at rev-vdW-DF2's lattice (a = 5.210, c = 2.913 Å), and is 9.2 Å thick, with its lowest 58% of atoms held and N outermost. In rev-vdW-DF2 it had the lowest surface energy of 12 endings with the film's own formula, of 4 low-index faces that aren't polar, each in its smallest cell. In rev-vdW-DF2's tests of this slab with Cl, CO and an adatom, a finer k-mesh than the energies' moved an energy of adsorption by up to 0.02 eV (0.7%), a wider cell (where the site was the same) by 0.006 eV (0.3%), and more held layers by 0.03 eV (1.1%), where the percentages are of those energies' mean size. Vibrations are taken on a rigid slab, so by the reduced mass the stretch of a bond to one of its N, other than H's, can be a quarter or more too low. The film is taken to be this form of the crystal, though it may grow in another, or be amorphous.", "method": "Plane-wave PAW DFT in our DFT code. rev-vdW-DF2 made the structures and vibrations, from starts that learned potentials proposed, and r²SCAN+rVV10, optB88-vdW and RPBE are single points on those structures. optB88-vdW is close kin to rev-vdW-DF2, so their agreement shows little, and RPBE has no dispersion, so it binds large fragments too weakly. A star marks what is adsorbed. Each fragment is alone in its cell on a clean face, where a film that grows is crowded and rough. Energies are electronic, with no zero-point energy unless they say so. The slab is Ta84N84, with its lowest 98 atoms held, in a cell of 1.96 nm² by 27.5 Å, with a dipole correction. Its k-mesh is 2×2 shifted for structures and 2×2 shifted for energies, which are extrapolated from a Gaussian smearing of 0.2 eV. Each energy had a search for lower electronic states. rev-vdW-DF2's also tested for a magnet, and the other methods have spin only where it found one. Wavenumbers are with the slab held still, so by the reduced mass the stretch of a bond to one of its atoms is too low, by up to about half where that atom is much the lighter. Reactants and products are each at their lowest found, and apart, from runs that aren't among those timed here. Atoms count as bonded within 1.22 times the sum of their covalent radii plus 0.1 Å, and hollows of different stacking aren't told apart.", "search": "The learned potential PET-MAD began 18 scans and 40 guesses with the bonds half made, and refined the lowest, which it also tried at 24 other places. Another learned potential climbed from 32 copies of the lowest tops. DFT tried 2 of the lowest paths, and a lower one may exist. Moves between sites and conformers are taken to be faster than the step. One calculator jumped between all these structures, which is the likely cause of any warning on its trajectory's energy.", "known_errors": ["Against 15 barriers of small molecules on Ru, Rh, Ir and NiAl, derived from measurements (three are those of functionals that match molecular beams, one of them RPBE), the mean absolute error was 0.41 eV (46% of the mean size) in rev-vdW-DF2, 0.50 (55%) in r²SCAN+rVV10, 0.35 (39%) in optB88-vdW and 0.16 (18%) in RPBE. On average rev-vdW-DF2 put the 7 from the gas 0.56 eV (77%) too low, the 5 splittings on the surface 0.29 eV (31%) too low and the 3 recombinations 0.28 eV (22%) too high. In rev-vdW-DF2, 29 differences between them of over 0.2 eV (0.87 on average) were 58% off, and 86% had the right sign. So rev-vdW-DF2 missed our pass mark (0.2 eV and 25%, with differences under 50% off and 85% right in sign). RPBE met it. Trends between faces are barely tested. No measured case had a halogen, a precursor or a large ligand, or was on Mo or a silicide.", "In all 26 whole reactions that were checked against tabulated enthalpies (of metal halides, carbonyls and RuO₄), all four methods put the way from the gaseous precursor to the film too far uphill, by a mean 1.6 to 1.9 eV a molecule (47% to 57% of the mean size). Their spread doesn't show this error, and how it's shared among the steps is unknown.", "A random 162 steps were searched again on PET-MAD alone, about three times as hard and from another seed. In rev-vdW-DF2 its top was over 0.1 eV lower (about 14% of a typical barrier) in 24, and that much higher in 11. Only 10 of the lower ones were converged saddles that lead to the products, and those were at most 0.5 eV lower.", "As a test of the program alone, VASP made r²SCAN+rVV10 single points on the same structures for 1099 steps of smaller fragments without spin. Its barriers differed from our DFT code's by a mean 0.004 eV (0.6% of their mean size), and by at most 0.03."], "outcome": "The top is a saddle that was converged on DFT's forces, with a negative curvature along its mode. DFT relaxations from its two sides gave the structures before and after it. Those could stop at 0.05 eV/Å, so either may be a shelf and no true minimum.", "top_above_the_reactants_eV": {"rev-vdW-DF2": 2.1, "r²SCAN+rVV10": 2.22, "optB88-vdW": 2.15, "RPBE": 1.99, "range": "0.23 eV, 11% of their mean size (0.12 eV without RPBE)"}, "reaction_energy_eV": {"rev-vdW-DF2": 0.38, "r²SCAN+rVV10": 0.49, "optB88-vdW": 0.38, "RPBE": -0.21, "range": "0.70 eV, 192% of their mean size (0.11 eV without RPBE)", "signs": "differ, but only by RPBE's"}, "rates": {"about": "By transition-state theory, at kT/h over the highest in free energy of the top and the two sides, with no tunnelling, diffusion or count of equivalent paths. Where two fragments meet, a constant is per site, and is to be multiplied by both coverages. The adsorbate's atoms vibrate harmonically on a rigid slab, with imaginary modes and those under 50 cm⁻¹ raised to that, which understates the entropy of what is loosely bound.", "°C": [200, 300, 400], "forward": {"rev-vdW-DF2_zero_point_change_to_the_top_eV": -0.03, "rev-vdW-DF2_prefactor_over_the_top_at_300_°C_per_s": "2.1e+13", "log10_rate_constant_per_s": {"rev-vdW-DF2": [-8.8, -4.9, -2.2], "r²SCAN+rVV10": [-10.1, -6.0, -3.1], "optB88-vdW": [-9.3, -5.3, -2.5], "RPBE": [-7.6, -3.9, -1.3], "range": [2.5, 2.1, 1.8], "range_without_RPBE": [1.3, 1.1, 0.9]}}, "backward": {"rev-vdW-DF2_zero_point_change_to_the_top_eV": -0.08, "rev-vdW-DF2_prefactor_over_the_top_at_300_°C_per_s": "6.3e+10", "log10_rate_constant_per_s": {"rev-vdW-DF2": [-6.6, -3.6, -1.5], "r²SCAN+rVV10": [-6.7, -3.7, -1.6], "optB88-vdW": [-7.0, -4.0, -1.8], "RPBE": [-11.7, -7.8, -5.1], "range": [5.1, 4.2, 3.6], "range_without_RPBE": [0.4, 0.4, 0.3]}}}, "in_rev-vdW-DF2": {"apart": {"Ta(N(CH3)2)3(NH2)*": "Ta to 1 N and 4 Ta; N to 1 Ta (×3)", "H*": "H to 2 Ta", "Ta(N(CH3)2)2(NH2)*": "Ta to 1 N and 4 Ta; N to 1 Ta (×2)", "HN(CH3)2*": "N to 1 Ta"}, "along_the_path": {"before": {"eV_against_the_top_on_the_structures_mesh": -2.06, "parting_Ta1–N6_Å": 2.28, "forming_N6–H32_Å": 2.52, "bonded": "Ta to 1 N and 4 Ta; N to 1 Ta (×3); H to 2 Ta"}, "top": {"eV_against_the_top_on_the_structures_mesh": 0.0, "parting_Ta1–N6_Å": 2.54, "forming_N6–H32_Å": 1.21, "bonded": "Ta to 1 N and 4 Ta; N to 1 Ta (×3); H to 1 Ta"}, "after": {"eV_against_the_top_on_the_structures_mesh": -0.56, "parting_Ta1–N6_Å": 3.71, "forming_N6–H32_Å": 1.04, "bonded": "Ta to 1 N and 4 Ta; N to 1 Ta (×3)"}}, "at_the_top": {"bonds_to_the_slab_Å": {"Ta1–N(s)": [2.23], "Ta1–Ta(s)": [2.86, 3.0, 3.23, 3.35], "N6–Ta(s)": [2.44], "N15–Ta(s)": [2.22], "N29–Ta(s)": [2.3], "H32–Ta(s)": [1.97]}, "own_bonds_Å": {"Ta1–N6": 2.54, "C2–N6": 1.48, "N6–C7": 1.49, "Ta1–N15": 2.35, "C11–N15": 1.49, "N15–C16": 1.49, "Ta1–N24": 2.0, "C20–N24": 1.45, "N24–C25": 1.44, "Ta1–N29": 2.1, "N6–H32": 1.21}, "bader_charge_e": -0.11, "bader_charges_e": {"Ta1": 1.69, "C2": 0.28, "N6": -1.04, "C7": 0.29, "C11": 0.27, "N15": -1.18, "C16": 0.3, "C20": 0.33, "N24": -1.11, "C25": 0.34, "N29": -1.28}, "work_function_eV": {"clean": 4.27, "with_it": 3.24}, "d_band_centre_of_the_bonded_atoms_when_clean_eV": 0.9, "largest_move_of_a_slab_atom_Å": 0.19, "wavenumbers_cm-1": "374i 66 72 79 94 111 111 122 136 142 174 182 192 198 236 255 260 264 273 284 300 308 316 328 342 363 380 384 395 445 496 518 521 589 640 694 718 864 873 926 978 989 1016 1035 1050 1076 1083 1095 1108 1124 1130 1150 1186 1188 1193 1232 1376 1381 1386 1398 1399 1410 1412 1415 1427 1427 1429 1436 1439 1445 1451 1460 1466 1470 1521 1704 2854 2858 2872 2900 2907 2908 2912 2917 2928 2936 2940 2970 2979 3014 3017 3018 3061 3067 3375 3444", "structure_Å": "Ta1 0.00 0.00 1.39; C2 0.92 -3.22 2.50; H3 1.74 -3.90 2.79; H4 0.35 -2.95 3.40; H5 0.29 -3.76 1.79; N6 1.49 -2.00 1.88; C7 2.59 -1.48 2.75; H8 2.19 -1.23 3.74; H9 3.03 -0.59 2.29; H10 3.37 -2.26 2.85; C11 -3.18 0.68 2.25; H12 -3.01 0.26 3.26; H13 -3.58 -0.09 1.58; H14 -3.96 1.45 2.35; N15 -1.94 1.29 1.71; C16 -1.70 2.49 2.57; H17 -1.68 2.18 3.64; H18 -0.76 2.98 2.32; H19 -2.51 3.22 2.44; C20 0.54 0.88 4.10; H21 1.33 0.42 4.72; H22 -0.33 0.20 4.12; H23 0.24 1.82 4.59; N24 1.00 1.10 2.74; C25 2.12 2.02 2.68; H26 1.82 3.03 3.01; H27 2.95 1.69 3.34; H28 2.50 2.07 1.65; N29 -1.43 -1.54 1.50; H30 -2.30 -1.41 2.02; H31 -1.15 -2.51 1.62; H32 2.27 -2.46 1.07; Ta(s) 0.49 0.93 -1.27; Ta(s) -1.90 -1.49 -0.75; Ta(s) 1.38 -1.81 -0.56; Ta(s) -2.12 1.84 -0.43; N(s) 1.83 0.12 0.13"}}, "notes": ["Whatever has over nine atoms other than H is in a wider cell than the rest. Each energy is taken against its own cell's clean slab."], "run_times": ["a search for a fragment's poses with the learned potential PET-MAD (199 atoms): 2,743 s on 16 vCPUs (Intel Xeon).", "a search for a step's saddles with the learned potential PET-MAD (200 atoms): 2,795 s on 16 vCPUs (AMD EPYC).", "rev-vdW-DF2 search for a saddle and its ends in our DFT code, with the learned potential PET-MAD choosing the steps, 2 runs (200 atoms): 3,064 to 6,937 s each on 16 vCPUs (Intel Xeon).", "rev-vdW-DF2 relaxation of a slab in our DFT code (168 atoms): 202 s on 16 vCPUs (Intel Xeon).", "a run of our DFT code that needed more memory, 2 runs (168 to 200 atoms): 312 to 1,218 s each on 16 vCPUs (AMD EPYC, Intel Xeon).", "rev-vdW-DF2 single point on a slab in our DFT code, with a search for lower electronic states, 2 runs (168 to 200 atoms): 890 to 1,830 s each on 32 vCPUs (AMD EPYC, Intel Xeon).", "r²SCAN+rVV10 single point on a slab in our DFT code, with a search for lower electronic states, 2 runs (168 to 200 atoms): 1,000 to 1,129 s each on 16 vCPUs (Intel Xeon).", "optB88-vdW single point on a slab in our DFT code, with a search for lower electronic states, 2 runs (168 to 200 atoms): 205 to 496 s each on 16 vCPUs (AMD EPYC, Intel Xeon).", "RPBE single point on a slab in our DFT code, with a search for lower electronic states, 2 runs (168 to 200 atoms): 196 to 431 s each on 16 vCPUs (AMD EPYC, Intel Xeon).", "rev-vdW-DF2 single point on a slab in our DFT code, with a search for lower electronic states (168 atoms): 192 s on 16 vCPUs (AMD EPYC).", "searches for saddles and their ends with a learned potential, and not DFT (200 atoms): 28 s on one shared H100.", "rev-vdW-DF2 force constants of an adsorbate by finite differences in our DFT code, 6 runs (200 atoms): 3,436 to 10,582 s each on 16 vCPUs (AMD EPYC, Intel Xeon)."]}